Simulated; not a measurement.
{"formula": "C9H13N3O4", "space_group": "P-1", "property": "band gap", "method": {"name": "HSE06, without phonons or spin–orbit coupling, but for the values that name the coupling", "program": "dft", "known_error": "In our tests on crystals of molecules or rare-gas atoms, HSE06's gap was 2 to 4.6 eV narrower than our G₀W₀'s and 3.8 narrower than one measured band gap, though 0.3 above one edge of absorption."}, "notes": ["Coordinates of k are in the reciprocal axes of the conventional cell."], "caution": "The crystal's structure or ground state is in some doubt; see the notes after the results.", "structure": {"cell": {"a": 3.818, "b": 9.772, "c": 13.571, "alpha": 85.68, "beta": 84.97, "gamma": 82.84}, "sites": [["C", "2i", 0.0381, 0.2117, 0.3643], ["C", "2i", 0.0387, 0.7837, 0.7347], ["C", "2i", 0.0701, 0.6163, 0.1032], ["C", "2i", 0.0567, 0.103, 0.1026], ["C", "2i", 0.1197, 0.2801, 0.8264], ["C", "2i", 0.1001, 0.6728, 0.5717], ["C", "2i", 0.1102, 0.1096, 0.2088], ["C", "2i", 0.2852, 0.4897, 0.1471], ["C", "2i", 0.3797, 0.0025, 0.3497], ["H", "2i", 0.1221, 0.3748, 0.4508], ["H", "2i", -0.0265, 0.0033, 0.0897], ["H", "2i", 0.1116, 0.4133, 0.947], ["H", "2i", 0.1403, 0.8128, 0.9198], ["H", "2i", 0.2083, 0.6987, 0.7674], ["H", "2i", 0.2603, 0.6711, 0.055], ["H", "2i", 0.2407, 0.7127, 0.504], ["H", "2i", 0.219, 0.5836, 0.265], ["H", "2i", 0.3026, 0.1142, 0.0566], ["H", "2i", 0.284, 0.1773, 0.6571], ["H", "2i", 0.2725, 0.5943, 0.6113], ["H", "2i", 0.3525, 0.1018, 0.54], ["H", "2i", 0.4447, 0.922, 0.2097], ["O", "2i", 0.0364, 0.2891, 0.7371], ["O", "2i", 0.3446, 0.1889, 0.8611], ["O", "2i", 0.3593, 0.4937, 0.2405], ["O", "2i", 0.3966, 0.391, 0.0991], ["N", "2i", 0.2413, 0.1059, 0.406], ["N", "2i", 0.3167, 0.004, 0.2525], ["N", "2i", 0.4165, 0.1042, 0.6118]], "relaxed_in": "r²SCAN+rVV10", "starting_structure": "a measured one from the Crystallography Open Database"}, "values": {"band_gap_eV": 4.04, "gap_type": "indirect", "valence_top_at": "zone-boundary point k = (0.5, 0.5, 0)", "conduction_bottom_at": "Γ", "least_direct_gap_eV": 4.31, "least_direct_gap_at": "zone-boundary point k = (0.5, 0, 0.5)", "band_gap_with_spin_orbit_eV": 4.04}, "ground_state": {"method": "r²SCAN+rVV10", "program": "dft", "energy_above_hull_meV_per_atom": 128, "band_gap_eV": 3.18, "magnetic_order": "none"}, "notes_on_the_results": {"notes": ["Spin–orbit coupling doesn't change the gap in r²SCAN on this structure, and so is taken not to change HSE06's.", "The remaining notes are on the crystal's structure and ground state.", "Its volume ends 8% smaller and its cell's a ends 7% shorter than in the measured structure from which it began. The calculation leaves out thermal and zero-point expansion."]}, "run_times": {"this_property": ["HSE06 single point with band energies (58 atoms, 12 k-points, bands at 5 k-points): 29 s on 16 vCPUs (Intel Xeon).", "r²SCAN single point, 2 runs (58 atoms): 9 s (20 k-points) and 24 s (80 k-points) on 16 vCPUs (Intel Xeon).", "r²SCAN single point with band energies, 2 runs (58 atoms, 20 k-points): 15 s (bands at 29 k-points) and 54 s (bands at 113 k-points) on 16 vCPUs (Intel Xeon).", "r²SCAN+SOC single point with band energies (58 atoms, 20 k-points, with a search for the band edges over many further k-points): 99 s on 16 vCPUs (Intel Xeon).", "Together these used 61 vCPU-minutes.", "Of these, the runs added for a study of the band edges with spin–orbit coupling (methods run: r²SCAN, r²SCAN+SOC) used 54 vCPU-minutes.", "A calculation may also rest on runs that weren't added for it."]}}